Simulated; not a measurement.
{"formula": "Ba3SrMo4O16", "space_group": "P1", "property": "band gap", "method": {"name": "HSE06, without phonons or spin–orbit coupling, but for the values that name the coupling", "program": "dft"}, "notes": ["Whether the gap is direct is left open, since the calculated cell is nearly 2 copies of a smaller one, whose bands it folds together."], "structure": {"cell": {"a": 5.561, "b": 7.418, "c": 10.814, "alpha": 72.61, "beta": 75.07, "gamma": 68}, "sites": [["Ba", "1a", 0, 0, 0], ["Ba", "1a", 0.0032, 0.5022, 0.4957], ["Ba", "1a", 0.7504, 0.6244, 0.8725], ["Sr", "1a", 0.7507, 0.1268, 0.3742], ["Mo", "1a", 0.2505, 0.3705, 0.1279], ["Mo", "1a", 0.2509, 0.8815, 0.6182], ["Mo", "1a", 0.5009, 0.755, 0.2526], ["Mo", "1a", 0.5023, 0.2474, 0.743], ["O", "1a", 0.0366, 0.1095, 0.5401], ["O", "1a", 0.0513, 0.6073, 0.0522], ["O", "1a", 0.081, 0.1981, 0.1547], ["O", "1a", 0.1098, 0.6926, 0.6445], ["O", "1a", 0.1848, 0.8163, 0.3503], ["O", "1a", 0.19, 0.3037, 0.8444], ["O", "1a", 0.2941, 0.8854, 0.774], ["O", "1a", 0.3152, 0.3676, 0.2806], ["O", "1a", 0.461, 0.7572, 0.0948], ["O", "1a", 0.4605, 0.2431, 0.5867], ["O", "1a", 0.5539, 0.3141, 0.0201], ["O", "1a", 0.5649, 0.8333, 0.5175], ["O", "1a", 0.6545, 0.4285, 0.7215], ["O", "1a", 0.6596, 0.9318, 0.2333], ["O", "1a", 0.6961, 0.5156, 0.3288], ["O", "1a", 0.7055, 0.0152, 0.8218]], "relaxed_in": "r²SCAN", "starting_structure": "a calculated one from the Materials Project"}, "values": {"band_gap_eV": 5.49, "gap_type": null, "least_direct_gap_eV": null, "band_gap_with_spin_orbit_eV": 5.48}, "ground_state": {"method": "r²SCAN", "program": "dft", "energy_above_hull_meV_per_atom": 5, "band_gap_eV": 4.41, "magnetic_order": "none"}, "notes_on_the_results": {"notes": ["The gap with spin–orbit coupling is HSE06's, less the 0.01 eV that the coupling takes from the gap in r²SCAN on this structure."], "on_the_method": {"known_error": "In our tests on 35 oxides of early transition metals to which it gave over 4 eV, HSE06's gap was always wider than the measured one, mostly an edge of absorption, by 1.0 eV on average."}}, "run_times": {"this_property": ["HSE06 single point with band energies (24 atoms, 18 k-points, bands at 9 k-points): 66 s on 16 vCPUs (AMD EPYC).", "r²SCAN+SOC single point with band energies (24 atoms, 24 k-points, with a search for the band edges over many further k-points): 3.2 min on 16 vCPUs (AMD EPYC).", "Together these used 69 vCPU-minutes.", "Of these, the runs added for a study of the band edges with spin–orbit coupling (methods run: r²SCAN+SOC) used 51 vCPU-minutes.", "A calculation may also rest on runs that weren't added for it."]}}